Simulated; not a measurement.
{"formula": "ZrO2", "space_group": "Pbca", "property": "point defect", "of": {"defect": "interstitial H"}, "method": {"name": "r²SCAN supercell at one k-point, searched from several starting structures in PBEsol, corrected for its size, and set against HSE06's band edges", "program": "VASP 6.6.1, with our DFT code for the band edges and the permittivity, and pydefect 0.10.1 for the correction", "known_error": "Hydrogen's levels were 0.07 eV from measured ones on average in eight semiconductors, though in wide gaps it came out deep where a shallow state is also seen; formation energies were 0.5 eV off for Schottky and Frenkel pairs, nearly all in halides, and a like calculation of neutral oxygen vacancies was 0.8 eV off."}, "notes": ["Charges from +1 to −1 were calculated, in a supercell of 96 atoms whose images lie 10.5 Å apart. There, at one mean-value k-point, away from Γ, VASP relaxed 13 defect structures with PBEsol, and then, with r²SCAN, the best at each charge that the defect held. A relaxation stops, often at its first step in the second functional, once it is predicted to gain under 4 meV more in the first or 8 meV in the second, and that gain is counted. One that runs out of steps may have up to 50 meV left. The size correction (after Kumagai and Oba) uses a static permittivity of 22 to 28 by axis.", "Only its likeliest places were calculated, so a lower one may have been missed. Only the nearest neighbours are listed, so longer bonds may be left out. HSE06 often makes so wide a gap too narrow, by a few tenths of an eV or, in the widest, by over 2 eV, so levels may lie further from one edge or both than is given, and one just inside the true gap may be missed. The edges' error also passes into the formation energies of charged states, and of those with a shallow or localised carrier.", "The remaining notes are on the crystal's structure and ground state.", "The gap in r²SCAN is typically 20 to 30% too narrow, by our tests."], "caution": "Some of these results are doubtful; see the notes after them.", "structure": {"cell": {"a": 5.099, "b": 10.092, "c": 5.27}, "sites": [["Zr", "8c", 0.247, 0.1156, 0.0342], ["O", "8c", 0.0021, 0.0222, 0.7388], ["O", "8c", 0.1277, 0.7104, 0.3742]], "relaxed_in": "r²SCAN", "starting_structure": "a calculated one from the Materials Project"}, "values": {"host_band_gap_eV": 5.38, "stable_charges": [1, -1], "transition_levels": [{"charges": "+1/-1", "above_valence_band_eV": 4.12, "below_conduction_band_eV": 1.25}], "formation_energy_with_fermi_level_at_valence_band_top_eV": {"+1": -2.02, "-1": 6.22}, "formation_energy_with_fermi_level_in_mid_gap_eV": 0.66, "growth_for_these_energies": {"favours_the_defect": "most", "chemical_potentials_from_elements_at_0_K_eV": {"H": -0.71}, "in_equilibrium_with": ["H₂ gas at 1000 K and 1 bar"]}}, "ground_state": {"method": "r²SCAN", "program": "our DFT code", "energy_above_hull_meV_per_atom": 13, "magnetic_order": "none"}, "notes_on_the_results": {"notes": ["Aligned by the mean electrostatic potential, HSE06's valence-band top lies 0.73 eV below r²SCAN's, and its conduction-band bottom 0.37 eV above r²SCAN's, whose gap is 4.27 eV with the supercell's settings. Unless it is said below, a deep level stays put while those edges move, so its depth changes by that edge's shift.", "The level (+1/−1) takes more than one electron at once (negative U), and there the charge 0 lies 0.97 eV higher with its electron self-trapped (and its self-interaction taken out).", "At a charge of +1, it has 1 O at 0.98 Å. At a charge of −1, it has 3 Zr at 1.98 to 2.30 Å and 5 O at 2.07 to 2.30 Å, and one O atom has moved 0.8 Å away from it.", "These further numbers aren't settled. The distortion that traps the electron costs 0.54 eV, so that its light would peak at 4.55 eV.", "With the Fermi level at the valence-band top, the formation energy is 3.07 eV at a charge of 0. By these runs that charge is never stable.", "H₂ is taken as no richer than at 1000 K and 1 bar, and all else is at 0 K. Steam and hydrogen's other gaseous compounds are counted only as solids at 0 K, so in a crystal that hydrogen reduces easily the true formation energy is higher. With the Fermi level less than 2.02 eV above the valence-band top its energy is below zero, so it would form until it had pushed the Fermi level back.", "The remaining notes are on the crystal's structure and ground state.", "The crystal lies 13 meV per atom above another structure of this formula, a measured one (COD 2300296) in space group P2_1/c."]}, "run_times": {"this_property": ["Our DFT code, r²SCAN single point (24 atoms, 48 k-points): 15 s on 4 vCPUs (AMD EPYC).", "Our DFT code, HSE06 single point with band energies (24 atoms, 18 k-points, bands at 3 k-points): 66 s on 16 vCPUs (AMD EPYC).", "Our DFT code, r²SCAN single point with band energies (24 atoms, 64 k-points, bands at 4 k-points): 18 s on 4 vCPUs (AMD EPYC).", "Our DFT code, r²SCAN DFPT Γ-point phonons, permittivity and Born charges with their ground state (24 atoms, 48 k-points, further k-points of its own for the field's response): 71 s on 16 vCPUs (AMD EPYC).", "pydefect, finite-size charge corrections, 20 runs: 2 to 4 s each on 4 vCPUs (AMD EPYC), summing to 46 s.", "Its runs, timed or not, include those on the perfect crystal, and any on an element, but not those behind its hull of competing phases."]}}